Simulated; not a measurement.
{"formula": "BiSiSe3", "space_group": "R-3", "property": "point defect", "of": {"defect": "As on Se's site"}, "method": {"name": "HSE06 supercell at one k-point, with the atoms held where r²SCAN+rVV10 left them after a search in PBEsol, and corrected for its size", "program": "VASP 6.6.1, with our DFT code for the band gap and the permittivities, and pydefect 0.10.1 for the correction"}, "notes": ["Charges from +3 to −1 were calculated, in a supercell of 50 atoms whose images lie 10.4 Å apart. There, at one mean-value k-point, away from Γ, VASP relaxed 16 defect structures with PBEsol, and then, with r²SCAN+rVV10, the best at each charge that the defect held. A relaxation stops, often at its first step in the second functional, once it is predicted to gain under 4 meV more in the first or 8 meV in the second, and that gain is counted. One that runs out of steps may have up to 50 meV left. The size correction (after Kumagai and Oba) uses a static permittivity of 7 to 29 by axis.", "Only the nearest neighbours are listed, so longer bonds may be left out.", "A shallow level's depth isn't the hybrid's own, since the model takes its mass and permittivity from the study in r²SCAN.", "The remaining notes are on the crystal's structure and ground state.", "The ground state's two gaps alone don't show whether spin–orbit coupling has inverted the bands.", "Without spin–orbit coupling, the gap in r²SCAN+rVV10 of a compound of Pb, Bi or Po can be far wider than the real one, as it is in PbTe and Bi₂Te₃.", "With spin–orbit coupling a gap in r²SCAN+rVV10 is usually too narrow, unless the bands are inverted, so it needn't be nearer the real one than the gap without."], "structure": {"cell": {"a": 6.797, "c": 20.546}, "sites": [["Bi", "6c", 0, 0, 0.1671], ["Si", "6c", 0, 0, 0.4442], ["Se", "18f", 0.0018, 0.3207, 0.5908]], "relaxed_in": "r²SCAN+rVV10", "starting_structure": "a guess, made by putting other elements into another crystal's structure, and relaxing or resizing it with learned potentials"}, "values": {"host_band_gap_eV": 1.3, "stable_charges": [0, -1], "transition_levels": [{"charges": "0/-1", "above_valence_band_eV": 0.02, "below_conduction_band_eV": 1.28, "kind": "shallow acceptor"}]}, "ground_state": {"method": "r²SCAN+rVV10", "program": "our DFT code", "energy_above_hull_meV_per_atom": 0, "magnetic_order": "none"}, "notes_on_the_results": {"notes": ["VASP then ran HSE06 on two of the defect's structures and on the perfect cell, with the atoms held. Those are the states that were stable in r²SCAN or might become so, and the hybrid hasn't tested any other charge. The valence-band top is the perfect cell's highest level, moved by r²SCAN's step from its k-point to the true top, and the gap of 1.3 eV is HSE06's by our DFT code. These values leave out spin–orbit coupling, which narrows the ground state's gap by 0.52 eV.", "As the Fermi level rises through the gap, the defect's charge goes from 0 to −1. (0/−1) is shallow: no deeper state of its hole was found, and a hydrogen-like model with a calculated band mass of 0.54 free-electron masses binds it by roughly 0.022 eV. No positive state was found to be stable in the gap.", "Counting from the valence-band top, the study from r²SCAN+rVV10's energies, in the same gap, has (0/−1) shallow, about 0.022 eV from the valence-band top by a hydrogen-like model.", "At a charge of −1, it has 1 Si at 2.34 Å and 1 Bi at 2.83 Å, where Se had 1 Si at 2.29 Å and 1 Bi at 2.97 Å."], "on_the_method": {"known_error": "Only two deep acceptors' levels were checked, which were 0.06 and 0.13 eV deeper than measured."}}, "run_times": {"this_property": ["Our DFT code, r²SCAN single point, 2 runs (10 atoms): 10 s (50 k-points) and 22 s (196 k-points) on 4 vCPUs (Intel Xeon).", "Our DFT code, r²SCAN single point with band energies, 2 runs (10 atoms, 50 k-points): 9 s (bands at 3 k-points) and 19 s (bands at 36 k-points) on 4 vCPUs.", "Our DFT code, HSE06 single point with band energies (10 atoms, 4×4×4 k-mesh, bands at 1 k-point): 2.0 min on 16 vCPUs (Intel Xeon).", "Our DFT code, r²SCAN single point with band energies (10 atoms, 81 k-points, bands at 4 k-points): 10 s on 4 vCPUs (Intel Xeon).", "Our DFT code, r²SCAN DFPT Γ-point phonons, permittivity and Born charges with their ground state (10 atoms, 98 k-points, further k-points of its own for the field's response): 97 s on 16 vCPUs (Intel Xeon).", "pydefect, finite-size charge corrections, 21 runs: 2 to 3 s each on 4 vCPUs, summing to 50 s.", "Its runs, timed or not, include those on the perfect crystal, and the semilocal search for the defect's structures."]}}